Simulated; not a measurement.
{"guest": "Cl", "face": "Ir(211)", "about": "Cl in place of Ir, from the face inwards. That bears on whether it gathers at the face of a growing film of Ir, or is buried in it. The face was cut from the crystal with a = 3.86 Å. It has (111) terraces three atoms wide, between (100) steps.", "method": "Plane-wave PAW DFT in VASP 6.6.1, with its usual datasets at 450 eV. rev-vdW-DF2 made the structures, from the proposals of the learned potential PET-MAD. RPBE, BEEF-vdW and r²SCAN+rVV10 are single points on those, with all lengths scaled to each one's own lattice. The face is an ideal one, in a small cell with no other defect, and energies are electronic unless they say otherwise. The slab is Ir56, 10.1 Å thick with its lowest 16 atoms held, in a cell of 0.73 nm² by 23.7 Å. Its k-mesh is 3×3 for structures and 4×4 shifted for energies, which are extrapolated from a Gaussian smearing of 0.2 eV, and have a dipole correction. The slab's runs have no spin, and each state was tested for a magnet from one start in rev-vdW-DF2. Against rev-vdW-DF2's, lengths are +0.7% in RPBE, +0.6% in BEEF-vdW, -0.4% in r²SCAN+rVV10. The guest is counted from HCl less ½ H2, in the gas, and the atom that it replaces from solid Ir.", "search": "One Ir atom was replaced in each of 4 of its planes. At each site, PET-MAD relaxed 32 starts up to 1.5 Å off the site, and DFT the lowest one or two that stayed within 2.4 Å of it and left the other atoms on theirs. Any structure in which whole planes of the film had slid was set aside, even if lower, since these values are for the unfaulted film. The guest may be lower between the atoms, on top of the face, or where a neighbour has filled the site, none of which is sought here, and nor is any barrier.", "known_errors": ["Our check against measurements, mostly quoted ones, had only lone atoms in pure metals, with no halogen and only two on a lattice site. It added the interstitials' zero-point energies. For the deepest H's energy against the enthalpy of solution in the bulk, in 14 cases (H), rev-vdW-DF2 was off by a mean 0.11 eV (24% of their mean size), and by 21% in the changes between them, which met our mark. The first figure is 42% in RPBE, 52% in BEEF-vdW and 23% in r²SCAN+rVV10. For the face's state against the deepest, beside the enthalpy of segregation, in 15 cases (C, S, Si and H), rev-vdW-DF2 was off by a mean 0.29 eV (23% of their mean size), and by 56% in the changes between them, which missed our mark. The first figure is 25% in RPBE, 25% in BEEF-vdW and 30% in r²SCAN+rVV10. Those on a lattice site were off by 0.70 eV (50%) and 0.75 eV (79%), against measurements that we had marked beforehand as weak.", "In random samples, the differences between a case's states and tops moved by a mean 0.01 eV (1% of their mean size) and at most 0.10 eV, in 174 cases, with two more k-points each way in rev-vdW-DF2. Lone atoms' formation energies then moved by a mean 0.01 eV (1% of their mean size) and at most 0.14 eV, in 171 cases. The Bader charges' grid wasn't tested.", "Our DFT code, a second code with its own datasets, differed on the energies between states and tops by a mean 0.02 eV (1% of their mean size) and at most 0.14 eV, in 122 cases, and in r²SCAN+rVV10 by a mean 0.02 eV (1% of their mean size) and at most 0.15 eV, in 122 cases. It didn't repeat the formation energies.", "On lattice sites, a larger slab moved those differences in rev-vdW-DF2 by a mean 0.11 eV (13% of their mean size) and at most 0.53 eV, in 18 cases, and the formation energies by a mean 0.09 eV (5% of their mean size) and at most 0.59 eV, in 20 cases.", "Between the atoms, a larger slab moved those differences in rev-vdW-DF2 by a mean 0.08 eV (4% of their mean size) and at most 0.37 eV, in 9 cases, and the formation energies by a mean 0.05 eV (4% of their mean size) and at most 0.20 eV, in 9 cases.", "With three times the starts, on the same potential, 1 of 119 states and 1 of 15 tops were new or over 0.05 eV lower."], "sites": [{"site_under_the_outermost_atoms_Å": 0.0, "the_guest_lies": "beside or over the vacancy, rather than in it", "formation_energy_eV": {"rev-vdW-DF2": -0.96, "RPBE": -0.55, "BEEF-vdW": -0.8, "r²SCAN+rVV10": -1.05, "range": "0.50 eV, 60% of their mean size", "signs": "agree"}, "energy_over_that_at_4.6_Å_eV": {"rev-vdW-DF2": -5.76, "RPBE": -5.96, "BEEF-vdW": -5.84, "r²SCAN+rVV10": -6.22, "range": "0.46 eV, 8% of their mean size", "signs": "agree"}, "in_rev-vdW-DF2": {"move_off_the_site_Å": 2.28, "height_over_the_clean_face's_outermost_atoms_Å": 1.49, "nearest_neighbours_Å": {"Ir": [2.35, 2.43]}, "bader_charge_e": -0.33, "largest_move_of_a_film_atom_Å": 0.12, "it_and_its_neighbours_Å": "Cl 0.00 0.00 1.49; Ir -0.09 -1.85 0.04; Ir -0.84 0.70 -0.68"}}, {"site_under_the_outermost_atoms_Å": 0.7, "outcome": "No minimum was found with the guest on that site. DFT's starts ended 3 with the guest over 2.4 Å from the site."}, {"site_under_the_outermost_atoms_Å": 2.2, "the_guest_lies": "beside or over the vacancy, rather than in it", "formation_energy_eV": {"rev-vdW-DF2": 4.37, "RPBE": 4.88, "BEEF-vdW": 4.57, "r²SCAN+rVV10": 4.52, "range": "0.51 eV, 11% of their mean size", "signs": "agree"}, "energy_over_that_at_4.6_Å_eV": {"rev-vdW-DF2": -0.44, "RPBE": -0.53, "BEEF-vdW": -0.46, "r²SCAN+rVV10": -0.64, "range": "0.20 eV, 39% of their mean size", "signs": "agree"}, "in_rev-vdW-DF2": {"move_off_the_site_Å": 0.86, "height_over_the_clean_face's_outermost_atoms_Å": -2.1, "nearest_neighbours_Å": {"Ir": [2.29, 2.32, 2.32, 2.78, 2.78]}, "bader_charge_e": -0.26, "largest_move_of_a_film_atom_Å": 0.38, "it_and_its_neighbours_Å": "Cl 0.00 0.00 -2.10; Ir 1.06 -0.87 -3.94; Ir 0.10 -2.06 -1.03; Ir 2.03 0.32 -1.03; Ir -1.66 -0.48 0.09; Ir 0.14 1.72 0.09"}}, {"site_under_the_outermost_atoms_Å": 4.6, "the_guest_lies": "in the site", "formation_energy_eV": {"rev-vdW-DF2": 4.8, "RPBE": 5.41, "BEEF-vdW": 5.04, "r²SCAN+rVV10": 5.16, "range": "0.61 eV, 12% of their mean size", "signs": "agree"}, "in_rev-vdW-DF2": {"move_off_the_site_Å": 0.54, "height_over_the_clean_face's_outermost_atoms_Å": -4.06, "nearest_neighbours_Å": {"Ir": [2.35, 2.35, 2.46, 2.76, 2.76, 2.85, 2.85]}, "bader_charge_e": -0.26, "largest_move_of_a_film_atom_Å": 0.09, "it_and_its_neighbours_Å": "Cl 0.00 0.00 -4.06; Ir 1.01 1.03 -2.20; Ir -0.80 -1.20 -2.20; Ir -1.73 1.41 -3.01; Ir 2.71 -0.43 -3.77; Ir 0.96 -2.57 -3.77; Ir 1.84 2.11 -4.61; Ir -1.70 -2.23 -4.61"}}], "doubts": ["Some of these results are doubtful; see the notes after them."], "notes_on_the_results": {"doubts": ["The state at 2.2 Å isn't the lowest that was found. A structure with the guest over 2.4 Å from the site lies 4.69 eV lower, in rev-vdW-DF2 on the structures' mesh, and such structures weren't sought for themselves."]}, "run_times": ["rev-vdW-DF2 single points on a crystal at several volumes in VASP (1 atoms): 359 s on 16 vCPUs (AMD EPYC).", "RPBE single points on a crystal at several volumes in VASP (1 atoms): 35 s on 16 vCPUs (AMD EPYC).", "BEEF-vdW single points on a crystal at several volumes in VASP (1 atoms): 226 s on 16 vCPUs (Intel Xeon).", "r²SCAN+rVV10 single points on a crystal at several volumes in VASP (1 atoms): 80 s on 16 vCPUs (AMD EPYC).", "a search with the learned potential PET-MAD, 5 runs (56 atoms): 47 to 90 s each on 16 vCPUs (AMD EPYC, Intel Xeon).", "rev-vdW-DF2 relaxation of a slab in VASP, with the learned potential PET-MAD choosing the steps, 13 runs (56 atoms): 595 to 2,467 s each on 16 vCPUs (AMD EPYC, Intel Xeon).", "rev-vdW-DF2 single point on a slab in VASP, with Bader's charges by critic2, 6 runs (56 atoms): 484 to 956 s each on 16 vCPUs (AMD EPYC, Intel Xeon).", "RPBE, BEEF-vdW and r²SCAN+rVV10 single points on a slab in VASP, 4 runs (56 atoms): 2,614 to 5,273 s each on 16 vCPUs (AMD EPYC).", "rev-vdW-DF2 test for spin in VASP, 4 runs (56 atoms): 1,545 to 2,365 s each on 16 vCPUs (AMD EPYC, Intel Xeon).", "rev-vdW-DF2 relaxation of a molecule, and its single points in four functionals, in VASP, 2 runs (2 atoms): 132 to 182 s each on 16 vCPUs (AMD EPYC)."]}